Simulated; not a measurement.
{"formula": "SrZrWO6", "space_group": "P-31c", "property": "effective masses", "method": {"name": "r²SCAN without spin–orbit coupling or phonons, as the bare bands' conductivity masses, averaged over each edge's carriers at 300 K", "program": "The DFT code and BoltzTraP2 26.3.1"}, "notes": ["A carrier's mass is the harmonic mean over directions.", "The distance to the next band is the least at one k-point, among the states within 0.1 eV of the edge.", "A density-of-states mass gives the effective density of states at 300 K, and can lie under the conductivity mass where a band isn't parabolic.", "Spin–orbit coupling on its heavy atoms can change the masses markedly.", "The remaining notes are on the crystal's structure and ground state.", "In a wide-gap oxide of Ti, V, Nb, Ta, Mo or W, the gap in r²SCAN is typically 0 to 15% below the measured edge of absorption, by our tests."], "caution": "Some of these results are doubtful; see the notes after them.", "values": {"electron_mass_mₑ": 3.3, "electron_masses_by_direction_mₑ": {"in the ab plane": 3.3, "along c": 3.4}, "electron_density_of_states_mass_mₑ": 2.8, "effective_density_of_conduction_states_at_300_K_per_cm3": 1.2e+20, "conduction_bottom_at": "Γ", "distance_to_the_next_conduction_band_eV": 0.03, "hole_mass_mₑ": 3.4, "hole_masses_by_direction_mₑ": {"in the ab plane": 3.5, "along c": 3.2}, "hole_density_of_states_mass_mₑ": 6.5, "effective_density_of_valence_states_at_300_K_per_cm3": 4.2e+20, "valence_top_at": "M", "distance_to_the_next_valence_band_eV": 0.0}, "structure": {"cell": {"a": 5.379, "c": 10.501}, "sites": [["Sr", "2b", 0, 0, 0], ["Zr", "2c", "1/3", "2/3", 0.25], ["W", "2d", "2/3", "1/3", 0.25], ["O", "12i", 0.0231, 0.3895, 0.6465]], "relaxed_in": "r²SCAN", "starting_structure": "a calculated one from the Alexandria database"}, "ground_state": {"method": "r²SCAN", "program": "dft", "energy_above_hull_meV_per_atom": 105, "magnetic_order": "none"}, "notes_on_the_results": {"on_the_method": {"known_error": "We have no test on bands as narrow as its electrons' and holes', whose masses depend strongly on the functional, and whose real carriers often hop as small polarons."}}, "run_times": {"this_property": ["r²SCAN single point with band energies (18 atoms, 48 k-points, bands at 35 k-points): 15 s on 4 vCPUs (AMD EPYC).", "r²SCAN single point with band energies, 4 runs (18 atoms, 48 k-points): from 9 s (bands at 75 k-points) to 31 s (bands at 320 k-points) on 16 vCPUs, summing to 86 s.", "BoltzTraP2, band interpolation and Boltzmann transport (18 atoms, 15 bands, 281 irreducible k-points): 7 s on 4 vCPUs (Intel Xeon).", "Together these used 24 vCPU-minutes."]}}